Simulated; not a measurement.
{"formula": "Ta4AlC3", "space_group": "P6_3/mmc", "property": "the elastic constants, and the bulk, shear and Young's moduli", "method": {"name": "small strains, starting from the crystal as relaxed in vdW-DF3-opt2", "program": "VASP 6.6.1", "run_in": "vdW-DF3-opt2", "as_run": ["VASP strained the relaxed crystal, in vdW-DF3-opt2."], "in_general": "The cell is strained slightly along each independent direction, its atoms are relaxed, and the elastic constants are read from the stresses, in the ground state's own method and magnetic order. The moduli are Hill's means for a dense polycrystal at 0 K. They say how a perfect crystal gives at first, and nothing of when it yields or breaks. Our DFT code, VASP or ABINIT gives the forces and stresses, and our own scripts fit the constants to them. Outside our DFT code they also relax the atoms, and they correct VASP's stress for its cutoff.", "caveats": ["Two forms have this group. This is α, of the Ti₄AlN₃ type, and β is calculated apart."]}, "notes": ["VASP strained the relaxed crystal, in vdW-DF3-opt2."], "caution": "Some of these results are doubtful; see the notes after them.", "structure": {"cell": {"a": 3.125, "c": 24.145}, "sites": [["Ta", "4e", 0, 0, 0.1575], ["Ta", "4f", "1/3", "2/3", 0.0552], ["Al", "2c", "1/3", "2/3", 0.25], ["C", "2a", 0, 0, 0], ["C", "4f", "1/3", "2/3", 0.6081]], "relaxed_in": "vdW-DF3-opt2", "starting_structure": "a measured one from the Crystallography Open Database"}, "values": {"bulk_modulus_in_GPa": 243, "shear_modulus_in_GPa": 155, "Young's_modulus_in_GPa": 384}, "notes_on_the_results": {"notes": ["Elastic constants in GPa (atoms relaxed under strains of about 2%, x along a and y in the plane of a and b): C₁₁ = 452, C₁₂ = 153, C₁₃ = 151, C₃₃ = 382, C₄₄ = 178.", "A polycrystal, by Hill's mean: bulk modulus 243 GPa, shear modulus 155 GPa, Young's modulus 384 GPa, Poisson's ratio 0.24.", "A strain moves atoms by up to 0.07 Å, so a constant may depend on the strain's size."]}, "run_times": {"this_calculation": ["The learned potential PET-OMat, finite-difference Hessian to precondition DFT's relaxation, 5 runs (16 atoms): 8 to 12 s each on 4 vCPUs (AMD EPYC), summing to 54 s.", "VASP, vdW-DF3-opt2 relaxation in a fixed cell for the elastic constants, 5 runs (16 atoms, 972 k-points): from 6.3 min (3 steps) to 28 min (4 steps) on 32 vCPUs, summing to 69 min.", "VASP, vdW-DF3-opt2 single point for the elastic constants (16 atoms, 972 k-points): 12 min on 32 vCPUs (AMD EPYC).", "Together these used 43 vCPU-hours."]}}